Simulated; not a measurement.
{"material": "amorphous SiO₂/largely crystalline HfO₂ with an oxide layer of 75% Ge and 25% Ca", "family": "dipole layers between amorphous silica and largely crystalline hafnia", "design": {"dopant": "Ge", "codopant": "Ca", "share": 25}, "added_cations_1e14_per_cm2": {"Ca": 1.81, "Ge": 5.44}, "method": "Learned potentials made this structure. NEP89 quenched the two films, and PET-MAD relaxed them, and then, with every mass set to 25 u, melted the middle of the stack at 5000 K, held it at 3200 K for 4.5 ps, cooled it to 1400 K in 9 ps and then to 100 K, and relaxed it. r²SCAN at 500 eV (PAW, Γ point, dipole correction) then relaxed it for up to 12 steps, towards 0.12 eV/Å. Atoms tagged 0 stayed where the potentials put them, and those tagged 2 moved as one body. The undoped stacks' and crystalline oxides' values were calculated beforehand in the DFT code, with the same PAW files. A threshold shift is the vacuum step of a blank, which is the same stack with a layer of HfO₂, less this stack's.", "check_against_measurements": "This method missed its check: for six elements, differences between mean shifts were 0.32 V off, where 0.25 was allowed and predicting no change gives 0.44. That supports a large change's direction, and not its size. The other quantities are unchecked. No measured shift was compared for Ca. No measured shift was compared for Ge.", "limits": "There is no silicon channel, gate metal or fixed charge, and the layer was put at the interface by hand. The potentials have no explicit long-range electrostatics. PET-MAD's energies favour large dipoles more than r²SCAN's do, so it probably exaggerates differences between layers. The slab's free faces can set its gap. The melt's height is fixed by an assumed volume for each oxide, which the added thickness mostly repeats.", "note": "This is one small glass. Its step scatters from glass to glass by 0.6 to 1.2 V, depending on the layer, so only the mean of many is a prediction. A state's shares are as the DFT code divides it among the atoms, and another division would give other shares.", "zero_of_the_shifts": "The blank only adds HfO₂ to HfO₂, which should shift nothing, yet its vacuum step lies 0.26 ± 0.05 V from that of the stack with no layer, for an unknown cause. So the zero of these shifts is unsure by about that much, and those from the blank were mostly more negative than the measured ones. This layer's mean shift is negative from the blank and positive from the stack with no layer, so the calculation doesn't show which way it moves a threshold.", "threshold_shift_of_all_cells_V": {"mean": -0.26, "standard_error": 0.087, "cells": 128, "mean_from_the_stack_with_no_layer": 0.005}, "r2SCAN": {"vacuum_step_hafnia_less_silica_eV": 0.093, "slab_gap_eV": 3.307, "highest_filled_state_shares": {"O": 0.95, "Si": 0.0, "Hf": 0.05, "Ge": 0.0, "Ca": 0.0}, "lowest_empty_state_shares": {"O": 0.6, "Si": 0.09, "Hf": 0.1, "Ge": 0.19, "Ca": 0.02}, "threshold_shift_V": -1.652, "largest_force_left_eV_per_angstrom": 0.082, "dopants": {"Ca": {"effective_coordination_number": 4.25, "oxygen_bond_angstrom": 2.328, "share_of_its_oxygens_on_Si": 0.7, "share_of_its_oxygens_on_Hf": 0.4}, "Ge": {"effective_coordination_number": 4.08, "oxygen_bond_angstrom": 1.774, "share_of_its_oxygens_on_Si": 0.5, "share_of_its_oxygens_on_Hf": 0.5}}, "Si_O_Si_bridges": 41, "oxygens_on_one_Si": 15, "O_O_bonds": 0}, "structure_from_the_learned_potentials": {"cell_angstrom": [10.5, 10.5, 29.0], "elements": "O O Si O O O O Si Si O O Si O O O Si O O Si Si Si O O Si O O O Si O O Si Si O O O O O Si Si O O O Si Si O O Si O O Si O O O O O O O O O Si O Si Si O O O O Si Si O O Si O Hf O Hf O Hf Hf O O Hf Hf O O O O Hf O O O O O O O Hf O Hf O Hf O Hf O O Hf O O Hf O O O Hf O Hf O O O O O Hf O O O Hf O O O O Hf Hf O Hf Hf Hf O O O Hf O O O O O Hf O Ge Ca Ca O Ge Ge Ge Ge O O O Ge O O O O O O O O O", "tags": "0111010001010011100100100000110011000100101011101110101000011010111101111122111211212222112221121111121221112222222211111211121212211212222112221111111111111111111111", "positions_angstrom": [[2.293, 9.936, 7.176], [7.914, 0.433, 9.857], [3.239, 6.587, 14.951], [2.929, 5.004, 11.05], [10.026, 10.475, 7.381], [9.422, 7.942, 11.736], [7.614, 9.796, 6.072], [3.198, 8.731, 6.582], [0.568, 2.601, 8.649], [4.021, 1.621, 12.661], [9.346, 1.275, 5.284], [3.886, 1.32, 11.076], [1.461, 1.271, 8.657], [9.196, 4.045, 5.416], [7.332, 3.56, 13.338], [6.351, 6.163, 9.779], [6.848, 8.837, 11.88], [6.15, 9.936, 8.228], [1.002, 10.329, 8.076], [8.217, 2.116, 13.576], [3.392, 6.002, 7.458], [3.493, 7.612, 7.734], [7.669, 7.108, 10.08], [0.441, 7.893, 5.781], [5.853, 1.203, 6.266], [0.282, 7.858, 7.423], [1.754, 5.787, 7.524], [6.083, 5.442, 6.723], [5.07, 6.814, 10.454], [5.178, 0.419, 10.543], [0.398, 6.431, 8.233], [9.341, 2.633, 6.205], [6.763, 4.665, 10.457], [3.696, 2.658, 10.21], [2.081, 8.043, 5.509], [0.166, 2.857, 7.107], [4.703, 9.292, 6.1], [3.036, 4.066, 9.71], [6.062, 10.117, 6.611], [10.09, 9.16, 5.2], [3.262, 6.43, 13.288], [6.029, 2.026, 8.727], [2.26, 5.42, 12.452], [9.2, 10.286, 5.976], [0.938, 9.42, 9.389], [1.496, 3.766, 9.272], [1.185, 10.038, 10.855], [9.614, 5.577, 7.638], [10.368, 0.381, 11.238], [4.228, 0.754, 14.037], [9.776, 2.34, 9.628], [6.267, 6.156, 8.166], [8.674, 6.159, 16.804], [4.55, 5.86, 6.257], [2.646, 0.243, 11.01], [10.116, 6.56, 5.27], [7.469, 5.895, 5.95], [5.995, 3.833, 6.727], [8.076, 2.392, 7.185], [6.369, 0.574, 9.379], [4.092, 5.278, 15.414], [9.087, 5.544, 6.061], [9.093, 1.264, 10.652], [3.85, 4.76, 8.428], [1.406, 8.615, 11.634], [9.433, 4.542, 11.82], [7.436, 6.288, 12.569], [0.357, 7.38, 11.295], [6.465, 2.39, 7.209], [8.271, 1.828, 11.896], [0.43, 6.71, 9.812], [7.856, 7.546, 11.622], [3.012, 4.516, 20.209], [8.192, 10.477, 19.343], [4.682, 0.482, 21.79], [8.174, 1.744, 23.369], [7.638, 8.293, 14.322], [1.474, 5.968, 19.687], [8.552, 4.098, 16.237], [6.42, 2.895, 23.798], [9.893, 8.292, 15.833], [7.965, 5.393, 19.668], [9.92, 4.329, 22.267], [4.424, 1.804, 19.171], [4.681, 5.732, 21.785], [9.927, 0.453, 23.744], [1.171, 0.487, 21.786], [4.676, 6.991, 23.366], [3.049, 7.063, 19.866], [8.433, 3.978, 18.26], [9.93, 8.144, 23.796], [8.177, 8.46, 21.983], [4.679, 8.458, 21.978], [6.436, 9.824, 20.177], [9.868, 2.479, 13.684], [4.675, 1.744, 23.369], [6.277, 9.524, 16.064], [4.881, 6.3, 19.727], [4.989, 9.851, 13.486], [3.238, 3.238, 18.696], [4.519, 5.054, 18.096], [1.172, 1.744, 23.368], [9.678, 1.409, 19.147], [1.171, 3.211, 21.977], [1.173, 6.995, 23.363], [9.962, 9.614, 20.144], [1.602, 2.212, 19.337], [6.657, 1.061, 16.198], [6.431, 0.453, 23.741], [4.674, 3.206, 21.974], [2.923, 5.702, 23.729], [9.927, 9.581, 22.27], [8.17, 5.737, 21.786], [2.922, 4.325, 22.264], [8.171, 3.21, 21.979], [1.166, 5.735, 21.783], [8.304, 9.25, 17.838], [6.001, 7.017, 16.502], [4.775, 8.336, 18.514], [7.954, 8.074, 16.322], [6.309, 4.539, 20.195], [2.924, 8.142, 23.795], [1.501, 4.592, 18.086], [4.655, 10.382, 19.439], [10.038, 4.706, 20.11], [6.425, 5.702, 23.742], [0.475, 7.126, 18.419], [6.424, 8.143, 23.8], [0.136, 6.737, 16.56], [6.43, 9.577, 22.272], [8.182, 0.486, 21.788], [1.02, 0.248, 19.539], [10.372, 3.212, 18.667], [6.423, 4.328, 22.269], [4.195, 10.34, 17.226], [9.922, 2.896, 23.796], [2.924, 0.452, 23.737], [8.176, 6.992, 23.37], [2.923, 2.893, 23.794], [2.889, 2.379, 16.794], [6.798, 6.879, 19.291], [1.176, 8.461, 21.972], [9.921, 5.703, 23.739], [2.927, 9.577, 22.27], [1.444, 10.498, 17.548], [2.728, 0.639, 16.59], [4.405, 8.515, 11.46], [1.682, 3.882, 15.73], [1.615, 4.128, 13.274], [10.275, 4.144, 13.312], [7.652, 4.636, 11.979], [5.397, 5.348, 16.592], [4.892, 8.587, 16.801], [6.513, 4.127, 16.266], [2.826, 0.393, 14.809], [7.481, 0.575, 13.937], [6.774, 9.52, 13.533], [9.888, 4.998, 14.803], [10.286, 3.145, 16.697], [5.107, 1.573, 15.086], [3.737, 8.008, 15.546], [6.928, 1.091, 18.099], [1.759, 6.248, 15.453], [2.837, 9.924, 20.106], [8.04, 2.276, 15.351], [0.887, 6.25, 12.297]]}, "structure_after_r2SCAN": {"cell_angstrom": [10.5, 10.5, 29.0], "elements": "O O Si O O O O Si Si O O Si O O O Si O O Si Si Si O O Si O O O Si O O Si Si O O O O O Si Si O O O Si Si O O Si O O Si O O O O O O O O O Si O Si Si O O O O Si Si O O Si O Hf O Hf O Hf Hf O O Hf Hf O O O O Hf O O O O O O O Hf O Hf O Hf O Hf O O Hf O O Hf O O O Hf O Hf O O O O O Hf O O O Hf O O O O Hf Hf O Hf Hf Hf O O O Hf O O O O O Hf O Ge Ca Ca O Ge Ge Ge Ge O O O Ge O O O O O O O O O", "tags": "0111010001010011100100100000110011000100101011101110101000011010111101111122111211212222112221121111121221112222222211111211121212211212222112221111111111111111111111", "positions_angstrom": [[2.293, 9.936, 7.176], [7.923, 0.439, 9.835], [3.523, 6.677, 14.825], [3.012, 5.057, 10.974], [10.026, 10.475, 7.381], [9.495, 7.951, 11.711], [7.614, 9.796, 6.072], [3.198, 8.731, 6.582], [0.568, 2.601, 8.649], [4.16, 1.72, 12.601], [9.346, 1.275, 5.284], [3.922, 1.343, 11.054], [1.461, 1.271, 8.657], [9.196, 4.045, 5.416], [7.481, 3.624, 13.305], [6.394, 6.21, 9.782], [6.945, 8.894, 11.89], [6.15, 9.936, 8.228], [1.002, 10.329, 8.076], [8.39, 2.195, 13.515], [3.392, 6.002, 7.458], [3.493, 7.612, 7.734], [7.708, 7.158, 10.071], [0.441, 7.893, 5.781], [5.853, 1.203, 6.266], [0.282, 7.858, 7.423], [1.754, 5.787, 7.524], [6.083, 5.442, 6.723], [5.118, 6.882, 10.438], [5.183, 0.409, 10.517], [0.398, 6.431, 8.233], [9.341, 2.633, 6.205], [6.823, 4.717, 10.444], [3.708, 2.658, 10.16], [2.081, 8.043, 5.509], [0.166, 2.857, 7.107], [4.703, 9.292, 6.1], [3.044, 4.062, 9.688], [6.062, 10.117, 6.611], [10.09, 9.16, 5.2], [3.444, 6.535, 13.152], [6.029, 2.026, 8.727], [2.407, 5.492, 12.392], [9.2, 10.286, 5.976], [0.983, 9.426, 9.387], [1.497, 3.765, 9.277], [1.219, 10.064, 10.853], [9.614, 5.577, 7.638], [10.376, 0.386, 11.192], [4.457, 0.881, 13.973], [9.768, 2.354, 9.593], [6.267, 6.156, 8.166], [9.007, 6.247, 16.76], [4.55, 5.86, 6.257], [2.654, 0.306, 11.042], [10.116, 6.56, 5.27], [7.469, 5.895, 5.95], [5.995, 3.833, 6.727], [8.076, 2.392, 7.185], [6.375, 0.571, 9.378], [4.434, 5.39, 15.216], [9.087, 5.544, 6.061], [9.106, 1.273, 10.618], [3.85, 4.76, 8.428], [1.46, 8.644, 11.621], [9.534, 4.669, 11.744], [7.47, 6.331, 12.55], [0.425, 7.403, 11.283], [6.465, 2.39, 7.209], [8.307, 1.89, 11.838], [0.477, 6.714, 9.804], [7.92, 7.591, 11.619], [3.413, 4.605, 20.065], [8.563, 10.564, 19.223], [5.071, 0.54, 21.655], [8.563, 1.801, 23.234], [7.989, 8.368, 14.188], [1.843, 6.043, 19.57], [8.852, 4.183, 16.162], [6.809, 2.952, 23.663], [10.236, 8.338, 15.726], [8.329, 5.488, 19.543], [10.309, 4.387, 22.132], [4.777, 1.878, 19.007], [5.07, 5.789, 21.65], [10.316, 0.511, 23.608], [1.559, 0.545, 21.651], [5.065, 7.049, 23.232], [3.412, 7.141, 19.742], [8.778, 4.036, 18.159], [10.318, 8.202, 23.661], [8.566, 8.517, 21.848], [5.067, 8.516, 21.843], [6.821, 9.898, 20.044], [10.04, 2.555, 13.501], [5.063, 1.801, 23.234], [6.588, 9.605, 15.85], [5.228, 6.356, 19.614], [5.204, 9.978, 13.442], [3.601, 3.316, 18.556], [4.833, 5.166, 17.934], [1.56, 1.802, 23.233], [10.047, 1.502, 19.058], [1.56, 3.269, 21.842], [1.562, 7.052, 23.228], [10.33, 9.685, 20.0], [1.97, 2.304, 19.201], [6.926, 1.146, 16.103], [6.819, 0.511, 23.606], [5.062, 3.263, 21.84], [3.312, 5.76, 23.594], [10.315, 9.639, 22.135], [8.558, 5.795, 21.651], [3.311, 4.382, 22.129], [8.56, 3.268, 21.844], [1.554, 5.792, 21.648], [8.598, 9.358, 17.685], [6.326, 7.123, 16.352], [5.127, 8.439, 18.362], [8.3, 8.145, 16.202], [6.688, 4.611, 20.048], [3.313, 8.199, 23.66], [1.851, 4.686, 17.939], [5.035, 10.462, 19.324], [10.421, 4.779, 19.974], [6.813, 5.76, 23.607], [0.802, 7.225, 18.356], [6.813, 8.201, 23.665], [0.466, 6.808, 16.511], [6.818, 9.635, 22.137], [8.571, 0.544, 21.653], [1.392, 0.34, 19.448], [10.729, 3.292, 18.54], [6.811, 4.386, 22.134], [4.56, 10.452, 17.067], [10.31, 2.953, 23.661], [3.313, 0.51, 23.602], [8.564, 7.049, 23.236], [3.312, 2.951, 23.659], [3.216, 2.47, 16.673], [7.137, 6.952, 19.172], [1.565, 8.519, 21.838], [10.309, 5.761, 23.604], [3.316, 9.635, 22.134], [1.786, 10.573, 17.453], [3.051, 0.729, 16.499], [4.504, 8.499, 11.615], [1.981, 3.948, 15.615], [1.792, 4.186, 13.192], [10.442, 4.233, 13.2], [7.753, 4.695, 11.946], [5.704, 5.468, 16.436], [5.216, 8.683, 16.649], [6.826, 4.25, 16.136], [3.061, 0.497, 14.73], [7.728, 0.645, 13.91], [6.978, 9.593, 13.558], [10.098, 5.096, 14.685], [10.609, 3.231, 16.562], [5.373, 1.707, 14.98], [4.051, 8.099, 15.386], [7.281, 1.183, 17.979], [2.068, 6.311, 15.363], [3.219, 10.012, 19.975], [8.312, 2.37, 15.274], [1.011, 6.289, 12.275]]}, "run_times": ["melt and quench of 2 cells with the learned potential PET-MAD, 64 runs (166 atoms): 2,285 to 4,811 s each on 4 vCPUs (AMD EPYC, Intel Xeon).", "r²SCAN relaxation, 128 runs (166 atoms): 95 to 694 s each on 16 vCPUs (AMD EPYC, Intel Xeon).", "HSE06 single point, 4 runs (166 atoms): 393 to 558 s each on 16 vCPUs (AMD EPYC)."]}